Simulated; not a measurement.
{"formula": "LuVO4", "space_group": "Cmcm", "property": "Seebeck coefficient against doping and temperature", "of": {"carriers": "holes"}, "method": {"name": "Boltzmann equation at a constant relaxation time, on r²SCAN's bands with spin–orbit coupling", "program": "The DFT code and BoltzTraP2 26.3.1", "known_error": "In our only tests with gaps over 1 eV in r²SCAN, on three oxides and TiCoSb, whose gaps reach 2.2 eV, it fell short of all 14 measured coefficients, typically by a third."}, "notes": ["r²SCAN puts lutetium's filled 4f level too high, which may make the holes too heavy. In our tests on 66 wide-gap oxides of Lu, their conductivity mass in r²SCAN was typically 1.5 times that on HSE06's bands, and in 20 it was over twice that.", "BoltzTraP2 interpolated the bands from 181 k-points that symmetry leaves distinct, and misses further points near the edges by about 1 meV.", "Each mass is that of one parabolic band with as many holes and the same conductivity or Seebeck coefficient.", "The values without an axis are for grains of all orientations side by side.", "While one sign of carrier conducts, the coefficient depends on how the relaxation time changes with energy, and not on its length. The second set of values has scattering in proportion to the density of states, which in doped crystals missed measurements by more, nearly always falling short, and sometimes had the wrong sign.", "Doping only moves the Fermi level in the static crystal's bands, which is crude at 10²¹ per cm³. Phonon drag and polarons are left out, and whether the crystal can be so doped or so heated isn't calculated.", "The remaining notes are on the crystal's structure and ground state.", "In our tests on thirteen oxides of pentavalent V, the gap in r²SCAN was from 13% narrower than the measured one to 30% wider, and more often wider."], "caution": "Some of these results are doubtful; see the notes after them.", "structure": {"cell": {"a": 5.764, "b": 8.593, "c": 6.925}, "sites": [["Lu", "4a", 0, 0, 0], ["V", "4c", 0, 0.3626, 0.25], ["O", "8f", 0, 0.2515, 0.053], ["O", "8g", 0.2439, 0.9746, 0.25]], "relaxed_in": "r²SCAN", "starting_structure": "a calculated one from the Open Quantum Materials Database"}, "values": {"net_doping_per_cm3": [1e+18, 1e+19, 1e+20, 1e+21], "seebeck_coefficient_microvolt_per_K": {"300 K": [726, 528, 332, 152], "600 K": [800, 602, 403, 208], "900 K": [835, 637, 438, 240]}, "seebeck_coefficient_with_scattering_by_density_of_states_microvolt_per_K": {"300 K": [648, 450, 258, 102], "600 K": [748, 550, 353, 164], "900 K": [794, 596, 398, 202]}, "seebeck_coefficient_by_axis_microvolt_per_K": {"a": {"300 K": [706, 508, 313, 139], "600 K": [792, 593, 396, 202], "900 K": [832, 633, 435, 238]}, "b": {"300 K": [741, 543, 346, 155], "600 K": [798, 599, 401, 202], "900 K": [827, 629, 430, 231]}, "c": {"300 K": [783, 584, 384, 182], "600 K": [824, 626, 427, 226], "900 K": [852, 654, 455, 256]}}, "conductivity_over_relaxation_time_1e18_per_ohm_m_s": {"300 K": [0.013, 0.13, 1.3, 12], "600 K": [0.0095, 0.095, 0.94, 8.8], "900 K": [0.0069, 0.069, 0.69, 6.5]}, "conductivity_over_relaxation_time_by_axis_1e18_per_ohm_m_s": {"a": {"300 K": [0.023, 0.23, 2.2, 19], "600 K": [0.015, 0.15, 1.5, 14], "900 K": [0.011, 0.11, 1.1, 10]}, "b": {"300 K": [0.0093, 0.093, 0.93, 9.2], "600 K": [0.0073, 0.073, 0.73, 6.8], "900 K": [0.0052, 0.052, 0.52, 4.8]}, "c": {"300 K": [0.0057, 0.057, 0.59, 6.8], "600 K": [0.0059, 0.059, 0.59, 5.8], "900 K": [0.0047, 0.047, 0.47, 4.5]}}, "fermi_level_below_the_valence_band_top_eV": {"300 K": [-0.15, -0.09, -0.03, 0.05], "600 K": [-0.37, -0.25, -0.13, 0.0], "900 K": [-0.61, -0.43, -0.25, -0.06]}, "conductivity_mass_in_electron_masses": {"300 K": [2.2, 2.2, 2.2, 2.4], "600 K": [3.0, 3.0, 3.0, 3.2], "900 K": [4.1, 4.1, 4.1, 4.4]}, "seebeck_mass_in_electron_masses": {"300 K": [6.1, 6.1, 6.1, 6.2], "600 K": [5.4, 5.4, 5.3, 5.1], "900 K": [4.7, 4.7, 4.7, 4.5]}, "highest_power_factor_over_relaxation_time_1e10_W_per_m_K2_s": {"300 K": 27, "600 K": 38, "900 K": 37}, "doping_at_that_power_factor_per_cm3": {"300 K": 9e+20, "600 K": 1e+21, "900 K": 1e+21}, "seebeck_coefficient_at_that_power_factor_microvolt_per_K": {"300 K": 157, "600 K": 208, "900 K": 240}, "gap_of_these_bands_eV": 3.58}, "ground_state": {"method": "r²SCAN", "program": "dft", "energy_above_hull_meV_per_atom": 77, "magnetic_order": "none"}, "notes_on_the_results": {"notes": ["The bands have a gap of 3.58 eV, against a gap of 3.62 eV without spin–orbit coupling.", "Within 0.3 eV of their top, the valence bands have maxima at Γ (one valley), at the zone-boundary point k = (0.5, 0.5, 0) (2 valleys, 0.02 eV lower), at the zone-boundary point k = (0, 0, 0.5) (one valley, 0.04 eV lower), at a point near k = (0.01, 0.61, 0) (2 valleys, 0.18 eV lower) and further off at other points. Here k is in the reciprocal axes of the conventional cell. Valleys with a barrier of under 15 meV between them count as one.", "The highest power factor is sought among the dopings of 10¹⁷ to 10²¹ per cm³ that give the coefficient the carriers' own sign, and leave the Fermi level within 0.5 eV of the gap. At 600 and 900 K it is still rising at one of those limits.", "The remaining notes are on the crystal's structure and ground state.", "The crystal lies 77 meV per atom above another structure of this formula, a measured one (COD 9013518) in space group I4_1/amd."]}, "run_times": {"this_property": ["r²SCAN+SOC single point with band energies, 2 runs (12 atoms, 48 k-points): 26 s (bands at 52 k-points) and 26 s (bands at 157 k-points) on 16 vCPUs (Intel Xeon).", "r²SCAN+SOC single point with band energies (12 atoms, 48 k-points, bands at 4 k-points): 28 s on 4 vCPUs (Intel Xeon).", "BoltzTraP2, band interpolation and Boltzmann transport (12 atoms, 19 bands, 181 irreducible k-points): 10 s on 4 vCPUs (AMD EPYC).", "BoltzTraP2, band interpolation and search for valleys (12 atoms, 19 bands, 181 irreducible k-points): 3 s on 4 vCPUs (AMD EPYC).", "Together these used 17 vCPU-minutes."]}}